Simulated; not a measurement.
{"formula": "Ca6NiSb2", "space_group": "P-62m", "property": "Bader charges", "method": {"name": "r²SCAN+rVV10, with Bader's analysis of the density", "program": "our DFT code", "known_error": "In our tests on over 100 crystals, our DFT code's and VASP's mean charges of an element differed by 0.01 e in the median, and by about 0.3 e at most, in perchlorates, where our DFT code's match a calculation with all the electrons."}, "notes": ["Sites are numbered by element in the order of the structure's list, and are given only where an element's atoms differ by 0.05 e or more.", "A Bader charge is not an oxidation state: in a salt it's usually smaller, and in an alloy it also counts how the atoms share the space.", "Our own script averages the atoms' charges, and gives any maximum of the density on a bond between two like atoms of a non-metal or metalloid to those atoms.", "The values leave out spin–orbit coupling.", "The remaining notes are on the crystal's structure and ground state.", "r²SCAN+rVV10 can choose the wrong magnetic order, or give one to a crystal that really has none."], "caution": "The crystal's structure or ground state is in some doubt; see the notes after the results.", "structure": {"cell": {"a": 8.214, "c": 4.525}, "sites": [["Ca", "3f", 0.4063, 0, 0], ["Ca", "3g", 0.7574, 0, 0.5], ["Ni", "1a", 0, 0, 0], ["Sb", "2d", "1/3", "2/3", 0.5]], "relaxed_in": "r²SCAN+rVV10", "starting_structure": "a calculated one from the Alexandria database"}, "values": {"mean_charges_e": {"Ca": 1.26, "Ni": -3.1, "Sb": -2.24}, "charges_of_unlike_sites_e": {"Ca1": 1.32, "Ca2": 1.21}, "mean_basin_volumes_Å3": {"Ca": 17.0, "Ni": 54.3, "Sb": 54.0}}, "ground_state": {"method": "r²SCAN+rVV10", "program": "our DFT code", "energy_above_hull_meV_per_atom": 72, "magnetic_order": "antiferromagnetic"}, "notes_on_the_results": {"notes": ["The remaining notes are on the crystal's structure and ground state.", "In its magnetic order, a distortion strains the crystal by up to 1.0% and shifts atoms by up to 0.06 Å, which is averaged out in the structure that is given.", "Calculated moments can open a gap as narrow as this crystal's in one that is really a metal, as r²SCAN's do in TaSe₂, though a real gap may also be wider."]}, "run_times": {"this_property": ["Our DFT code, r²SCAN+rVV10 single point with Bader charges, 2 runs (18 atoms, 72 k-points, spin-polarised): 6.8 to 11 min each on 16 vCPUs (Intel Xeon)."]}}